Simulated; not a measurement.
{"material": "amorphous Ge₀.₆Al₀.₄O₁.₈ on GaN", "family": "amorphous insulators on GaN and silicon carbide", "design": {"channel": "GaN", "host": "Ge", "guest": "Al", "share": 0.4, "nitrogen": 0}, "what": "one periodic stack of amorphous Ge₀.₆Al₀.₄O₁.₈ and GaN(0001), with two interfaces", "formula": "Al18Ga120Ge27H18N120O90", "method": "Quenched from the melt with the learned potential PET-MAD, and partly relaxed in r²SCAN with the channel's inner planes held. The barriers use this stack's line-up, HSE06 edges for the channel, and dielectric-dependent PBE0 edges for the vibrating glass. The channel is two mirrored halves, whose backs are capped with hydrogen and face each other across a gap.", "check_against_measurements": {"summary": "Barriers for holes were compared with 18 photoemission values from three groups, mostly of simple oxides on GaN. A change of insulator within one group's values was 0.63 eV off, against 1.03 eV for predicting no change, but among the metal oxides alone it was hardly better than predicting no change. Barriers for electrons failed the same check (1.6 eV off, no better than no change), and oxynitrides, the interface's own dipole and the other properties are unchecked.", "properties": {"barrier for holes": {"bar": "missed, with an error in a change of 0.63 eV, where 0.5 was allowed and predicting no change gives 1.03", "least_change_taken_as_resolved": "0.65 eV"}}, "failed": {"barrier for electrons": "an error in a change of 1.63 eV, against a bar of 0.50 and 1.60 for predicting no change"}}, "known_limit": "Against 12 measured cases on GaN and SiC, ten of this method's conduction edges were within about 0.8 eV, as often high as low. MgO's was about 3 eV too low, and that of an oxide of Al and Ti 1.5 eV too high. So a change in the barrier for electrons between insulators was no better than predicting none.", "caveats": ["By our own rule, a cell is partly crystallised if its cations' strongest Bragg peak is over half a perfect crystal's. Glassy ones have 0.15 to 0.4 of it, and some lie between.", "The hybrid's gaps of these glasses can miss those of real films by about 2 eV either way. Silica's is 9.9 eV against a measured 8.9 (Afanas'ev and Stesmans, 2000), and MgO's barriers on GaN are 2.3 eV for holes and 0.1 for electrons, against a measured 1.2 and 2.8 (Supardan and colleagues, 2019)."], "quench_ps": 14.1, "partly_crystallised": false, "strongest_bragg_peak_of_the_cations": 0.196, "barriers_ev": {"electrons": 1.941, "holes": 1.564}, "r2scan_gap_at_one_k_point_ev": 1.783, "largest_force_left_ev_angstrom": 0.033, "structure_from_learned_potential": {"lattice_angstrom": [[9.567, 5.524, 0.0], [-9.567, 5.524, 0.0], [0.0, 0.0, 48.044]], "sites_fractional": [["Ga", 0.9973, 0.499, 0.5824], ["Ga", 0.1629, 0.8296, 0.5856], ["Ga", 0.0034, 0.999, 0.5833], ["Ga", 0.1685, 0.3303, 0.583], ["Ga", 0.3339, 0.6684, 0.5832], ["Ga", 0.329, 0.1666, 0.5807], ["Ga", 0.5076, 0.4946, 0.5833], ["Ga", 0.667, 0.8313, 0.5864], ["Ga", 0.4924, 0.0019, 0.5858], ["Ga", 0.6574, 0.3327, 0.589], ["Ga", 0.8297, 0.6656, 0.5852], ["Ga", 0.8361, 0.1706, 0.583], ["N", 0.1665, 0.6659, 0.5703], ["N", 0.3259, 0.9956, 0.5707], ["N", 0.1641, 0.1658, 0.5685], ["N", 0.339, 0.5007, 0.5722], ["N", 0.504, 0.8392, 0.5719], ["N", 0.4986, 0.3262, 0.5687], ["N", 0.6678, 0.6697, 0.5705], ["N", 0.8328, 0.9987, 0.5723], ["N", 0.6632, 0.1658, 0.5721], ["N", 0.8261, 0.4958, 0.5722], ["N", 0.9987, 0.8287, 0.5706], ["N", 0.0041, 0.3363, 0.5695], ["Ga", 0.1666, 0.6671, 0.5299], ["Ga", 0.3322, 0.9986, 0.53], ["Ga", 0.1662, 0.1665, 0.5289], ["Ga", 0.3345, 0.5, 0.5305], ["Ga", 0.5019, 0.8354, 0.5307], ["Ga", 0.5011, 0.3326, 0.5293], ["Ga", 0.6675, 0.6678, 0.5302], ["Ga", 0.8328, 0.9993, 0.5307], ["Ga", 0.6654, 0.167, 0.5311], ["Ga", 0.8307, 0.4987, 0.5309], ["Ga", 0.0002, 0.8322, 0.5303], ["Ga", 0.0007, 0.3338, 0.5295], ["N", 0.0, 0.5, 0.5166], ["N", 0.1667, 0.8333, 0.5166], ["N", 0.0, 0.0, 0.5166], ["N", 0.1667, 0.3333, 0.5166], ["N", 0.3333, 0.6667, 0.5166], ["N", 0.3333, 0.1667, 0.5166], ["N", 0.5, 0.5, 0.5166], ["N", 0.6667, 0.8333, 0.5166], ["N", 0.5, 0.0, 0.5166], ["N", 0.6667, 0.3333, 0.5166], ["N", 0.8333, 0.6667, 0.5166], ["N", 0.8333, 0.1667, 0.5166], ["Ga", 0.0, 0.5, 0.4759], ["Ga", 0.1667, 0.8333, 0.4759], ["Ga", 0.0, 0.0, 0.4759], ["Ga", 0.1667, 0.3333, 0.4759], ["Ga", 0.3333, 0.6667, 0.4759], ["Ga", 0.3333, 0.1667, 0.4759], ["Ga", 0.5, 0.5, 0.4759], ["Ga", 0.6667, 0.8333, 0.4759], ["Ga", 0.5, 0.0, 0.4759], ["Ga", 0.6667, 0.3333, 0.4759], ["Ga", 0.8333, 0.6667, 0.4759], ["Ga", 0.8333, 0.1667, 0.4759], ["N", 0.1667, 0.6667, 0.4626], ["N", 0.3333, 1.0, 0.4626], ["N", 0.1667, 0.1667, 0.4626], ["N", 0.3333, 0.5, 0.4626], ["N", 0.5, 0.8333, 0.4626], ["N", 0.5, 0.3333, 0.4626], ["N", 0.6667, 0.6667, 0.4626], ["N", 0.8333, 1.0, 0.4626], ["N", 0.6667, 0.1667, 0.4626], ["N", 0.8333, 0.5, 0.4626], ["N", 0.0, 0.8333, 0.4626], ["N", 1.0, 0.3333, 0.4626], ["Ga", 0.1667, 0.6667, 0.4218], ["Ga", 0.3333, 1.0, 0.4218], ["Ga", 0.1667, 0.1667, 0.4218], ["Ga", 0.3333, 0.5, 0.4218], ["Ga", 0.5, 0.8333, 0.4218], ["Ga", 0.5, 0.3333, 0.4218], ["Ga", 0.6667, 0.6667, 0.4218], ["Ga", 0.8333, 1.0, 0.4218], ["Ga", 0.6667, 0.1667, 0.4218], ["Ga", 0.8333, 0.5, 0.4218], ["Ga", 0.0, 0.8333, 0.4218], ["Ga", 1.0, 0.3333, 0.4218], ["N", 0.0, 0.5, 0.4085], ["N", 0.1667, 0.8333, 0.4085], ["N", 0.0, 0.0, 0.4085], ["N", 0.1667, 0.3333, 0.4085], ["N", 0.3333, 0.6667, 0.4085], ["N", 0.3333, 0.1667, 0.4085], ["N", 0.5, 0.5, 0.4085], ["N", 0.6667, 0.8333, 0.4085], ["N", 0.5, 0.0, 0.4085], ["N", 0.6667, 0.3333, 0.4085], ["N", 0.8333, 0.6667, 0.4085], ["N", 0.8333, 0.1667, 0.4085], ["Ga", 0.0, 0.5, 0.3678], ["Ga", 0.1667, 0.8333, 0.3678], ["Ga", 0.0, 0.0, 0.3678], ["Ga", 0.1667, 0.3333, 0.3678], ["Ga", 0.3333, 0.6667, 0.3678], ["Ga", 0.3333, 0.1667, 0.3678], ["Ga", 0.5, 0.5, 0.3678], ["Ga", 0.6667, 0.8333, 0.3678], ["Ga", 0.5, 0.0, 0.3678], ["Ga", 0.6667, 0.3333, 0.3678], ["Ga", 0.8333, 0.6667, 0.3678], ["Ga", 0.8333, 0.1667, 0.3678], ["N", 0.1667, 0.6667, 0.3544], ["N", 0.3333, 1.0, 0.3544], ["N", 0.1667, 0.1667, 0.3544], ["N", 0.3333, 0.5, 0.3544], ["N", 0.5, 0.8333, 0.3544], ["N", 0.5, 0.3333, 0.3544], ["N", 0.6667, 0.6667, 0.3544], ["N", 0.8333, 1.0, 0.3544], ["N", 0.6667, 0.1667, 0.3544], ["N", 0.8333, 0.5, 0.3544], ["N", 0.0, 0.8333, 0.3544], ["N", 1.0, 0.3333, 0.3544], ["H", 0.3333, 1.0, 0.3332], ["H", 0.1667, 0.1667, 0.3332], ["H", 0.3333, 0.5, 0.3332], ["H", 0.5, 0.8333, 0.3332], ["H", 0.6667, 0.6667, 0.3332], ["H", 0.6667, 0.1667, 0.3332], ["H", 0.8333, 0.5, 0.3332], ["H", 0.0, 0.8333, 0.3332], ["H", 1.0, 0.3333, 0.3332], ["Ga", 0.0019, 0.4966, 0.0019], ["Ga", 0.1662, 0.8267, 0.9984], ["Ga", 0.9984, 0.9958, 0.9977], ["Ga", 0.1673, 0.3282, 0.0031], ["Ga", 0.3315, 0.6608, 0.0001], ["Ga", 0.3356, 0.1697, 0.9965], ["Ga", 0.4984, 0.4982, 0.9997], ["Ga", 0.6668, 0.8322, 0.005], ["Ga", 0.5049, 0.0011, 0.9989], ["Ga", 0.6713, 0.3343, 0.0021], ["Ga", 0.8383, 0.6634, 0.0007], ["Ga", 0.8343, 0.1684, 0.0023], ["N", 0.1681, 0.6645, 0.014], ["N", 0.3338, 0.9994, 0.0104], ["N", 0.1661, 0.1591, 0.0128], ["N", 0.3342, 0.4972, 0.0145], ["N", 0.498, 0.8294, 0.013], ["N", 0.5023, 0.3338, 0.0127], ["N", 0.6693, 0.6654, 0.0127], ["N", 0.8333, 0.9994, 0.0134], ["N", 0.6676, 0.167, 0.015], ["N", 0.837, 0.4989, 0.0149], ["N", 0.0026, 0.8321, 0.0126], ["N", 0.002, 0.3313, 0.0151], ["Ga", 0.1669, 0.6669, 0.0542], ["Ga", 0.3331, 0.0004, 0.0525], ["Ga", 0.167, 0.1647, 0.0536], ["Ga", 0.3337, 0.5001, 0.0545], ["Ga", 0.4985, 0.833, 0.0543], ["Ga", 0.4995, 0.3328, 0.0536], ["Ga", 0.6669, 0.6651, 0.0544], ["Ga", 0.835, 0.001, 0.0545], ["Ga", 0.6666, 0.1667, 0.0547], ["Ga", 0.8339, 0.4997, 0.0548], ["Ga", 0.0011, 0.8337, 0.0534], ["Ga", 0.0005, 0.3336, 0.0551], ["N", 0.0, 0.5, 0.0674], ["N", 0.1667, 0.8333, 0.0674], ["N", 0.0, 0.0, 0.0674], ["N", 0.1667, 0.3333, 0.0674], ["N", 0.3333, 0.6667, 0.0674], ["N", 0.3333, 0.1667, 0.0674], ["N", 0.5, 0.5, 0.0674], ["N", 0.6667, 0.8333, 0.0674], ["N", 0.5, 0.0, 0.0674], ["N", 0.6667, 0.3333, 0.0674], ["N", 0.8333, 0.6667, 0.0674], ["N", 0.8333, 0.1667, 0.0674], ["Ga", 0.0, 0.5, 0.1081], ["Ga", 0.1667, 0.8333, 0.1081], ["Ga", 0.0, 0.0, 0.1081], ["Ga", 0.1667, 0.3333, 0.1081], ["Ga", 0.3333, 0.6667, 0.1081], ["Ga", 0.3333, 0.1667, 0.1081], ["Ga", 0.5, 0.5, 0.1081], ["Ga", 0.6667, 0.8333, 0.1081], ["Ga", 0.5, 0.0, 0.1081], ["Ga", 0.6667, 0.3333, 0.1081], ["Ga", 0.8333, 0.6667, 0.1081], ["Ga", 0.8333, 0.1667, 0.1081], ["N", 0.1667, 0.6667, 0.1214], ["N", 0.3333, 1.0, 0.1214], ["N", 0.1667, 0.1667, 0.1214], ["N", 0.3333, 0.5, 0.1214], ["N", 0.5, 0.8333, 0.1214], ["N", 0.5, 0.3333, 0.1214], ["N", 0.6667, 0.6667, 0.1214], ["N", 0.8333, 1.0, 0.1214], ["N", 0.6667, 0.1667, 0.1214], ["N", 0.8333, 0.5, 0.1214], ["N", 0.0, 0.8333, 0.1214], ["N", 1.0, 0.3333, 0.1214], ["Ga", 0.1667, 0.6667, 0.1622], ["Ga", 0.3333, 1.0, 0.1622], ["Ga", 0.1667, 0.1667, 0.1622], ["Ga", 0.3333, 0.5, 0.1622], ["Ga", 0.5, 0.8333, 0.1622], ["Ga", 0.5, 0.3333, 0.1622], ["Ga", 0.6667, 0.6667, 0.1622], ["Ga", 0.8333, 1.0, 0.1622], ["Ga", 0.6667, 0.1667, 0.1622], ["Ga", 0.8333, 0.5, 0.1622], ["Ga", 0.0, 0.8333, 0.1622], ["Ga", 1.0, 0.3333, 0.1622], ["N", 0.0, 0.5, 0.1755], ["N", 0.1667, 0.8333, 0.1755], ["N", 0.0, 0.0, 0.1755], ["N", 0.1667, 0.3333, 0.1755], ["N", 0.3333, 0.6667, 0.1755], ["N", 0.3333, 0.1667, 0.1755], ["N", 0.5, 0.5, 0.1755], ["N", 0.6667, 0.8333, 0.1755], ["N", 0.5, 0.0, 0.1755], ["N", 0.6667, 0.3333, 0.1755], ["N", 0.8333, 0.6667, 0.1755], ["N", 0.8333, 0.1667, 0.1755], ["Ga", 0.0, 0.5, 0.2162], ["Ga", 0.1667, 0.8333, 0.2162], ["Ga", 0.0, 0.0, 0.2162], ["Ga", 0.1667, 0.3333, 0.2162], ["Ga", 0.3333, 0.6667, 0.2162], ["Ga", 0.3333, 0.1667, 0.2162], ["Ga", 0.5, 0.5, 0.2162], ["Ga", 0.6667, 0.8333, 0.2162], ["Ga", 0.5, 0.0, 0.2162], ["Ga", 0.6667, 0.3333, 0.2162], ["Ga", 0.8333, 0.6667, 0.2162], ["Ga", 0.8333, 0.1667, 0.2162], ["N", 0.1667, 0.6667, 0.2296], ["N", 0.3333, 1.0, 0.2296], ["N", 0.1667, 0.1667, 0.2296], ["N", 0.3333, 0.5, 0.2296], ["N", 0.5, 0.8333, 0.2296], ["N", 0.5, 0.3333, 0.2296], ["N", 0.6667, 0.6667, 0.2296], ["N", 0.8333, 1.0, 0.2296], ["N", 0.6667, 0.1667, 0.2296], ["N", 0.8333, 0.5, 0.2296], ["N", 0.0, 0.8333, 0.2296], ["N", 1.0, 0.3333, 0.2296], ["H", 0.3333, 1.0, 0.2508], ["H", 0.1667, 0.1667, 0.2508], ["H", 0.3333, 0.5, 0.2508], ["H", 0.5, 0.8333, 0.2508], ["H", 0.6667, 0.6667, 0.2508], ["H", 0.6667, 0.1667, 0.2508], ["H", 0.8333, 0.5, 0.2508], ["H", 0.0, 0.8333, 0.2508], ["H", 1.0, 0.3333, 0.2508], ["Ge", 0.1651, 0.8458, 0.9266], ["Ge", 0.2608, 0.2242, 0.7157], ["O", 0.3595, 0.236, 0.9604], ["O", 0.7974, 0.296, 0.7194], ["O", 0.2402, 0.5061, 0.8752], ["Ge", 0.6123, 0.314, 0.9], ["Ge", 0.9739, 0.8574, 0.8764], ["Al", 0.6864, 0.1716, 0.9485], ["O", 0.4677, 0.0669, 0.676], ["Al", 0.3134, 0.4888, 0.9447], ["Al", 0.7189, 0.0227, 0.7396], ["O", 0.4691, 0.9582, 0.858], ["Ge", 0.0539, 0.2246, 0.8283], ["Al", 0.9922, 0.6488, 0.6369], ["O", 0.2957, 0.3134, 0.6828], ["O", 0.2731, 0.9771, 0.8208], ["O", 0.8346, 0.6324, 0.9632], ["O", 0.8703, 0.6963, 0.6235], ["O", 0.1624, 0.972, 0.8766], ["O", 0.4347, 0.2517, 0.8994], ["O", 0.4496, 0.8129, 0.6649], ["Ge", 0.605, 0.7285, 0.774], ["Ge", 0.3126, 0.1727, 0.9264], ["Ge", 0.4439, 0.1594, 0.6429], ["Al", 0.0246, 0.3599, 0.6368], ["O", 0.4239, 0.9941, 0.624], ["O", 0.9125, 0.1315, 0.808], ["O", 0.5154, 0.3158, 0.6637], ["Al", 0.5919, 0.5818, 0.9327], ["O", 0.9619, 0.452, 0.766], ["Ge", 0.0216, 0.1474, 0.8964], ["O", 0.2595, 0.5921, 0.7514], ["Ge", 0.4126, 0.5468, 0.877], ["O", 0.9803, 0.9222, 0.8412], ["O", 0.4835, 0.2193, 0.8378], ["O", 0.4624, 0.9338, 0.7986], ["O", 0.0153, 0.2062, 0.864], ["O", 0.6625, 0.2055, 0.9149], ["Al", 0.7242, 0.0497, 0.8027], ["O", 0.1973, 0.7238, 0.912], ["Ge", 0.1677, 0.5369, 0.8458], ["O", 0.1743, 0.6991, 0.7864], ["O", 0.5267, 0.7268, 0.8732], ["O", 0.7436, 0.4573, 0.8157], ["O", 0.4711, 0.395, 0.7975], ["Al", 0.6702, 0.3065, 0.8349], ["Al", 0.3202, 0.826, 0.6413], ["O", 0.5393, 0.6425, 0.7421], ["O", 0.7226, 0.3809, 0.8704], ["Ge", 0.2339, 0.4313, 0.6813], ["O", 0.9122, 0.5015, 0.9142], ["Al", 0.8844, 0.8703, 0.9333], ["O", 0.7001, 0.0547, 0.6634], ["O", 0.8902, 0.3329, 0.6653], ["O", 0.6594, 0.7896, 0.626], ["Al", 0.162, 0.6196, 0.9421], ["O", 0.7088, 0.3366, 0.9636], ["O", 0.9356, 0.2066, 0.9177], ["Ge", 0.8173, 0.4947, 0.9433], ["O", 0.7426, 0.1541, 0.7662], ["O", 0.6726, 0.6175, 0.6668], ["O", 0.7069, 0.6579, 0.7855], ["O", 0.9633, 0.6489, 0.6723], ["O", 0.9689, 0.9778, 0.9611], ["Ge", 0.0791, 0.7001, 0.6995], ["O", 0.4455, 0.4404, 0.8565], ["O", 0.059, 0.5375, 0.7105], ["O", 0.0436, 0.9965, 0.6198], ["O", 0.42, 0.5225, 0.6449], ["Al", 0.7476, 0.2044, 0.6447], ["O", 0.3585, 0.5757, 0.6997], ["O", 0.0988, 0.0635, 0.7118], ["O", 0.8688, 0.2162, 0.62], ["Al", 0.898, 0.5376, 0.8779], ["Ge", 0.6479, 0.4769, 0.7891], ["O", 0.4781, 0.5209, 0.9625], ["O", 0.9907, 0.4991, 0.6211], ["O", 0.1407, 0.4054, 0.8216], ["Al", 0.4579, 0.0437, 0.8268], ["O", 0.7097, 0.7542, 0.9346], ["Ge", 0.5558, 0.9709, 0.6841], ["O", 0.3152, 0.7005, 0.8335], ["Al", 0.4027, 0.3203, 0.8294], ["Al", 0.7903, 0.7641, 0.6481], ["O", 0.8482, 0.0602, 0.715], ["Ge", 0.5181, 0.8394, 0.8486], ["Ge", 0.9499, 0.3611, 0.6999], ["O", 0.88, 0.8825, 0.674], ["O", 0.3049, 0.3561, 0.7407], ["Ge", 0.9549, 0.0403, 0.6912], ["O", 0.1488, 0.7686, 0.9614], ["O", 0.6291, 0.2406, 0.6259], ["O", 0.085, 0.3252, 0.7053], ["O", 0.1633, 0.3345, 0.9648], ["O", 0.6615, 0.4691, 0.9224], ["O", 0.2074, 0.1918, 0.8296], ["O", 0.1794, 0.2011, 0.9143], ["Ge", 0.0169, 0.3253, 0.9452], ["O", 0.561, 0.0222, 0.9637], ["O", 0.8723, 0.6796, 0.8742], ["Ge", 0.363, 0.536, 0.7346], ["O", 0.1443, 0.2972, 0.6209], ["O", 0.6601, 0.9016, 0.8269], ["O", 0.1604, 0.4886, 0.6573], ["O", 0.9123, 0.9603, 0.898], ["O", 0.0365, 0.16, 0.6628], ["O", 0.3088, 0.634, 0.9622], ["Ge", 0.1645, 0.0105, 0.8394], ["Ge", 0.5492, 0.4731, 0.649], ["O", 0.1574, 0.7857, 0.6249], ["O", 0.157, 0.4675, 0.9261], ["Ge", 0.7923, 0.328, 0.7555], ["O", 0.6017, 0.4728, 0.6137], ["O", 0.6616, 0.1553, 0.8213], ["O", 0.2991, 0.012, 0.932], ["O", 0.6974, 0.9135, 0.7699], ["O", 0.4505, 0.6766, 0.7929], ["O", 0.0004, 0.819, 0.9186], ["O", 0.3369, 0.2062, 0.6187], ["O", 0.0014, 0.4829, 0.9623], ["O", 0.3532, 0.1367, 0.7192], ["O", 0.5646, 0.9549, 0.7193], ["O", 0.2549, 0.0744, 0.6601], ["Al", 0.3009, 0.0204, 0.6916], ["O", 0.8522, 0.204, 0.9641], ["Ge", 0.1562, 0.1449, 0.6389], ["O", 0.2341, 0.8378, 0.6848], ["Ge", 0.3456, 0.7553, 0.7964], ["Ge", 0.1077, 0.6077, 0.7541], ["O", 0.431, 0.5239, 0.9137], ["O", 0.6764, 0.3898, 0.7605], ["Al", 0.4862, 0.7031, 0.6421], ["O", 0.3588, 0.7115, 0.6205], ["O", 0.0862, 0.7396, 0.7355], ["O", 0.0174, 0.533, 0.8557]]}, "structure_after_r2scan": {"lattice_angstrom": [[9.567, 5.524, 0.0], [-9.567, 5.524, 0.0], [0.0, 0.0, 48.044]], "sites_fractional": [["Ga", 0.9969, 0.4992, 0.5826], ["Ga", 0.1624, 0.8298, 0.5853], ["Ga", 0.0029, 0.9996, 0.5833], ["Ga", 0.1677, 0.3309, 0.5828], ["Ga", 0.3332, 0.6694, 0.5835], ["Ga", 0.3284, 0.1672, 0.5807], ["Ga", 0.5067, 0.4955, 0.5834], ["Ga", 0.666, 0.8319, 0.5862], ["Ga", 0.4916, 0.0025, 0.5859], ["Ga", 0.6569, 0.3331, 0.5883], ["Ga", 0.8282, 0.6662, 0.5851], ["Ga", 0.8353, 0.171, 0.5831], ["N", 0.166, 0.6661, 0.5702], ["N", 0.3257, 0.9963, 0.5706], ["N", 0.1636, 0.1664, 0.5685], ["N", 0.3383, 0.5017, 0.5723], ["N", 0.5032, 0.8399, 0.5719], ["N", 0.4982, 0.3272, 0.5687], ["N", 0.667, 0.6705, 0.5704], ["N", 0.8323, 0.9994, 0.5723], ["N", 0.6626, 0.166, 0.5721], ["N", 0.8258, 0.4967, 0.5722], ["N", 0.9984, 0.8297, 0.5705], ["N", 0.0032, 0.3365, 0.5696], ["Ga", 0.1666, 0.667, 0.5299], ["Ga", 0.3322, 0.9988, 0.5301], ["Ga", 0.1661, 0.1665, 0.5289], ["Ga", 0.3345, 0.5004, 0.5306], ["Ga", 0.5018, 0.8355, 0.5308], ["Ga", 0.501, 0.3327, 0.5293], ["Ga", 0.6675, 0.6679, 0.5302], ["Ga", 0.8327, 0.9994, 0.5308], ["Ga", 0.6652, 0.1668, 0.5311], ["Ga", 0.8308, 0.4989, 0.5309], ["Ga", 0.0002, 0.8325, 0.5303], ["Ga", 0.0006, 0.334, 0.5295], ["N", 0.0, 0.5, 0.5166], ["N", 0.1667, 0.8333, 0.5166], ["N", 0.0, 0.0, 0.5166], ["N", 0.1667, 0.3333, 0.5166], ["N", 0.3333, 0.6667, 0.5166], ["N", 0.3333, 0.1667, 0.5166], ["N", 0.5, 0.5, 0.5166], ["N", 0.6667, 0.8333, 0.5166], ["N", 0.5, 0.0, 0.5166], ["N", 0.6667, 0.3333, 0.5166], ["N", 0.8333, 0.6667, 0.5166], ["N", 0.8333, 0.1667, 0.5166], ["Ga", 0.0, 0.5, 0.4759], ["Ga", 0.1667, 0.8333, 0.4759], ["Ga", 0.0, 0.0, 0.4759], ["Ga", 0.1667, 0.3333, 0.4759], ["Ga", 0.3333, 0.6667, 0.4759], ["Ga", 0.3333, 0.1667, 0.4759], ["Ga", 0.5, 0.5, 0.4759], ["Ga", 0.6667, 0.8333, 0.4759], ["Ga", 0.5, 0.0, 0.4759], ["Ga", 0.6667, 0.3333, 0.4759], ["Ga", 0.8333, 0.6667, 0.4759], ["Ga", 0.8333, 0.1667, 0.4759], ["N", 0.1667, 0.6667, 0.4626], ["N", 0.3333, 1.0, 0.4626], ["N", 0.1667, 0.1667, 0.4626], ["N", 0.3333, 0.5, 0.4626], ["N", 0.5, 0.8333, 0.4626], ["N", 0.5, 0.3333, 0.4626], ["N", 0.6667, 0.6667, 0.4626], ["N", 0.8333, 1.0, 0.4626], ["N", 0.6667, 0.1667, 0.4626], ["N", 0.8333, 0.5, 0.4626], ["N", 0.0, 0.8333, 0.4626], ["N", 1.0, 0.3333, 0.4626], ["Ga", 0.1667, 0.6667, 0.4218], ["Ga", 0.3333, 1.0, 0.4218], ["Ga", 0.1667, 0.1667, 0.4218], ["Ga", 0.3333, 0.5, 0.4218], ["Ga", 0.5, 0.8333, 0.4218], ["Ga", 0.5, 0.3333, 0.4218], ["Ga", 0.6667, 0.6667, 0.4218], ["Ga", 0.8333, 1.0, 0.4218], ["Ga", 0.6667, 0.1667, 0.4218], ["Ga", 0.8333, 0.5, 0.4218], ["Ga", 0.0, 0.8333, 0.4218], ["Ga", 1.0, 0.3333, 0.4218], ["N", 0.0, 0.5, 0.4085], ["N", 0.1667, 0.8333, 0.4085], ["N", 0.0, 0.0, 0.4085], ["N", 0.1667, 0.3333, 0.4085], ["N", 0.3333, 0.6667, 0.4085], ["N", 0.3333, 0.1667, 0.4085], ["N", 0.5, 0.5, 0.4085], ["N", 0.6667, 0.8333, 0.4085], ["N", 0.5, 0.0, 0.4085], ["N", 0.6667, 0.3333, 0.4085], ["N", 0.8333, 0.6667, 0.4085], ["N", 0.8333, 0.1667, 0.4085], ["Ga", 0.0, 0.5, 0.3678], ["Ga", 0.1667, 0.8333, 0.3678], ["Ga", 0.0, 0.0, 0.3678], ["Ga", 0.1667, 0.3333, 0.3678], ["Ga", 0.3333, 0.6667, 0.3678], ["Ga", 0.3333, 0.1667, 0.3678], ["Ga", 0.5, 0.5, 0.3678], ["Ga", 0.6667, 0.8333, 0.3678], ["Ga", 0.5, 0.0, 0.3678], ["Ga", 0.6667, 0.3333, 0.3678], ["Ga", 0.8333, 0.6667, 0.3678], ["Ga", 0.8333, 0.1667, 0.3678], ["N", 0.1667, 0.6667, 0.3544], ["N", 0.3333, 1.0, 0.3544], ["N", 0.1667, 0.1667, 0.3544], ["N", 0.3333, 0.5, 0.3544], ["N", 0.5, 0.8333, 0.3544], ["N", 0.5, 0.3333, 0.3544], ["N", 0.6667, 0.6667, 0.3544], ["N", 0.8333, 1.0, 0.3544], ["N", 0.6667, 0.1667, 0.3544], ["N", 0.8333, 0.5, 0.3544], ["N", 0.0, 0.8333, 0.3544], ["N", 1.0, 0.3333, 0.3544], ["H", 0.3333, 1.0, 0.3332], ["H", 0.1667, 0.1667, 0.3332], ["H", 0.3333, 0.5, 0.3332], ["H", 0.5, 0.8333, 0.3332], ["H", 0.6667, 0.6667, 0.3332], ["H", 0.6667, 0.1667, 0.3332], ["H", 0.8333, 0.5, 0.3332], ["H", 0.0, 0.8333, 0.3332], ["H", 1.0, 0.3333, 0.3332], ["Ga", 0.0019, 0.4986, 0.0015], ["Ga", 0.1664, 0.8293, 0.9985], ["Ga", 0.9987, 0.9984, 0.9975], ["Ga", 0.167, 0.3301, 0.0026], ["Ga", 0.3316, 0.6632, 1.0], ["Ga", 0.3346, 0.1708, 0.9964], ["Ga", 0.4974, 0.4998, 0.9993], ["Ga", 0.6673, 0.8339, 0.0042], ["Ga", 0.5047, 0.0034, 0.9985], ["Ga", 0.6711, 0.3363, 0.0017], ["Ga", 0.8379, 0.6654, 0.0006], ["Ga", 0.8341, 0.1704, 0.0016], ["N", 0.1679, 0.6663, 0.0139], ["N", 0.334, 0.0015, 0.0106], ["N", 0.1663, 0.1617, 0.0128], ["N", 0.3341, 0.4992, 0.0143], ["N", 0.4989, 0.8319, 0.0127], ["N", 0.5019, 0.3353, 0.0123], ["N", 0.6685, 0.6666, 0.0125], ["N", 0.8332, 0.0014, 0.0131], ["N", 0.668, 0.1692, 0.0147], ["N", 0.8371, 0.5006, 0.0147], ["N", 0.0023, 0.8343, 0.0126], ["N", 0.0018, 0.3332, 0.0148], ["Ga", 0.1668, 0.667, 0.0541], ["Ga", 0.3332, 0.0008, 0.0525], ["Ga", 0.1669, 0.1651, 0.0534], ["Ga", 0.3335, 0.5002, 0.0543], ["Ga", 0.4987, 0.8334, 0.0541], ["Ga", 0.4995, 0.333, 0.0534], ["Ga", 0.6667, 0.6654, 0.0542], ["Ga", 0.8348, 0.0013, 0.0543], ["Ga", 0.6666, 0.1669, 0.0545], ["Ga", 0.834, 0.4999, 0.0547], ["Ga", 0.0011, 0.8341, 0.0533], ["Ga", 0.0004, 0.3338, 0.0548], ["N", 0.0, 0.5, 0.0674], ["N", 0.1667, 0.8333, 0.0674], ["N", 0.0, 0.0, 0.0674], ["N", 0.1667, 0.3333, 0.0674], ["N", 0.3333, 0.6667, 0.0674], ["N", 0.3333, 0.1667, 0.0674], ["N", 0.5, 0.5, 0.0674], ["N", 0.6667, 0.8333, 0.0674], ["N", 0.5, 0.0, 0.0674], ["N", 0.6667, 0.3333, 0.0674], ["N", 0.8333, 0.6667, 0.0674], ["N", 0.8333, 0.1667, 0.0674], ["Ga", 0.0, 0.5, 0.1081], ["Ga", 0.1667, 0.8333, 0.1081], ["Ga", 0.0, 0.0, 0.1081], ["Ga", 0.1667, 0.3333, 0.1081], ["Ga", 0.3333, 0.6667, 0.1081], ["Ga", 0.3333, 0.1667, 0.1081], ["Ga", 0.5, 0.5, 0.1081], ["Ga", 0.6667, 0.8333, 0.1081], ["Ga", 0.5, 0.0, 0.1081], ["Ga", 0.6667, 0.3333, 0.1081], ["Ga", 0.8333, 0.6667, 0.1081], ["Ga", 0.8333, 0.1667, 0.1081], ["N", 0.1667, 0.6667, 0.1214], ["N", 0.3333, 1.0, 0.1214], ["N", 0.1667, 0.1667, 0.1214], ["N", 0.3333, 0.5, 0.1214], ["N", 0.5, 0.8333, 0.1214], ["N", 0.5, 0.3333, 0.1214], ["N", 0.6667, 0.6667, 0.1214], ["N", 0.8333, 1.0, 0.1214], ["N", 0.6667, 0.1667, 0.1214], ["N", 0.8333, 0.5, 0.1214], ["N", 0.0, 0.8333, 0.1214], ["N", 1.0, 0.3333, 0.1214], ["Ga", 0.1667, 0.6667, 0.1622], ["Ga", 0.3333, 1.0, 0.1622], ["Ga", 0.1667, 0.1667, 0.1622], ["Ga", 0.3333, 0.5, 0.1622], ["Ga", 0.5, 0.8333, 0.1622], ["Ga", 0.5, 0.3333, 0.1622], ["Ga", 0.6667, 0.6667, 0.1622], ["Ga", 0.8333, 1.0, 0.1622], ["Ga", 0.6667, 0.1667, 0.1622], ["Ga", 0.8333, 0.5, 0.1622], ["Ga", 0.0, 0.8333, 0.1622], ["Ga", 1.0, 0.3333, 0.1622], ["N", 0.0, 0.5, 0.1755], ["N", 0.1667, 0.8333, 0.1755], ["N", 0.0, 0.0, 0.1755], ["N", 0.1667, 0.3333, 0.1755], ["N", 0.3333, 0.6667, 0.1755], ["N", 0.3333, 0.1667, 0.1755], ["N", 0.5, 0.5, 0.1755], ["N", 0.6667, 0.8333, 0.1755], ["N", 0.5, 0.0, 0.1755], ["N", 0.6667, 0.3333, 0.1755], ["N", 0.8333, 0.6667, 0.1755], ["N", 0.8333, 0.1667, 0.1755], ["Ga", 0.0, 0.5, 0.2162], ["Ga", 0.1667, 0.8333, 0.2162], ["Ga", 0.0, 0.0, 0.2162], ["Ga", 0.1667, 0.3333, 0.2162], ["Ga", 0.3333, 0.6667, 0.2162], ["Ga", 0.3333, 0.1667, 0.2162], ["Ga", 0.5, 0.5, 0.2162], ["Ga", 0.6667, 0.8333, 0.2162], ["Ga", 0.5, 0.0, 0.2162], ["Ga", 0.6667, 0.3333, 0.2162], ["Ga", 0.8333, 0.6667, 0.2162], ["Ga", 0.8333, 0.1667, 0.2162], ["N", 0.1667, 0.6667, 0.2296], ["N", 0.3333, 1.0, 0.2296], ["N", 0.1667, 0.1667, 0.2296], ["N", 0.3333, 0.5, 0.2296], ["N", 0.5, 0.8333, 0.2296], ["N", 0.5, 0.3333, 0.2296], ["N", 0.6667, 0.6667, 0.2296], ["N", 0.8333, 1.0, 0.2296], ["N", 0.6667, 0.1667, 0.2296], ["N", 0.8333, 0.5, 0.2296], ["N", 0.0, 0.8333, 0.2296], ["N", 1.0, 0.3333, 0.2296], ["H", 0.3333, 1.0, 0.2508], ["H", 0.1667, 0.1667, 0.2508], ["H", 0.3333, 0.5, 0.2508], ["H", 0.5, 0.8333, 0.2508], ["H", 0.6667, 0.6667, 0.2508], ["H", 0.6667, 0.1667, 0.2508], ["H", 0.8333, 0.5, 0.2508], ["H", 0.0, 0.8333, 0.2508], ["H", 1.0, 0.3333, 0.2508], ["Ge", 0.1636, 0.851, 0.9264], ["Ge", 0.2528, 0.2241, 0.717], ["O", 0.3512, 0.229, 0.96], ["O", 0.7887, 0.3095, 0.7194], ["O", 0.236, 0.5212, 0.875], ["Ge", 0.6071, 0.3234, 0.8997], ["Ge", 0.9683, 0.8712, 0.8743], ["Al", 0.6836, 0.1772, 0.9478], ["O", 0.4664, 0.0733, 0.6757], ["Al", 0.3121, 0.494, 0.9443], ["Al", 0.7118, 0.0352, 0.7397], ["O", 0.4645, 0.9794, 0.8574], ["Ge", 0.05, 0.2429, 0.8279], ["Al", 0.9909, 0.6511, 0.6366], ["O", 0.291, 0.3178, 0.6847], ["O", 0.2683, 0.9961, 0.819], ["O", 0.837, 0.6398, 0.9631], ["O", 0.87, 0.7004, 0.6232], ["O", 0.1554, 0.9904, 0.8747], ["O", 0.431, 0.2667, 0.8991], ["O", 0.4499, 0.818, 0.6652], ["Ge", 0.5977, 0.7427, 0.7745], ["Ge", 0.3072, 0.1751, 0.9254], ["Ge", 0.4424, 0.165, 0.6428], ["Al", 0.023, 0.3579, 0.6377], ["O", 0.4216, 0.9979, 0.6241], ["O", 0.9084, 0.151, 0.8075], ["O", 0.5121, 0.3204, 0.6636], ["Al", 0.5899, 0.593, 0.9325], ["O", 0.9509, 0.4704, 0.7663], ["Ge", 0.0194, 0.1567, 0.896], ["O", 0.2411, 0.5801, 0.7543], ["Ge", 0.4093, 0.5651, 0.8767], ["O", 0.9733, 0.9313, 0.8388], ["O", 0.4779, 0.2375, 0.8371], ["O", 0.4575, 0.9515, 0.7982], ["O", 0.0115, 0.2159, 0.8637], ["O", 0.6573, 0.2145, 0.9144], ["Al", 0.7197, 0.069, 0.8022], ["O", 0.1936, 0.7275, 0.9119], ["Ge", 0.1634, 0.555, 0.846], ["O", 0.1723, 0.7183, 0.7857], ["O", 0.5226, 0.7456, 0.8729], ["O", 0.7384, 0.4755, 0.8158], ["O", 0.4665, 0.4153, 0.7971], ["Al", 0.6646, 0.3238, 0.8346], ["Al", 0.3179, 0.8302, 0.6418], ["O", 0.5275, 0.6494, 0.7436], ["O", 0.7172, 0.394, 0.8702], ["Ge", 0.2243, 0.4315, 0.6836], ["O", 0.9077, 0.5104, 0.9138], ["Al", 0.8857, 0.8791, 0.9331], ["O", 0.6963, 0.0587, 0.6627], ["O", 0.886, 0.3366, 0.6655], ["O", 0.6588, 0.7928, 0.6258], ["Al", 0.1638, 0.6266, 0.9421], ["O", 0.7062, 0.3425, 0.963], ["O", 0.9335, 0.2165, 0.9171], ["Ge", 0.8121, 0.501, 0.9428], ["O", 0.7375, 0.1688, 0.766], ["O", 0.6784, 0.6221, 0.6667], ["O", 0.7042, 0.676, 0.7855], ["O", 0.9628, 0.6555, 0.6719], ["O", 0.9714, 0.9876, 0.9608], ["Ge", 0.0807, 0.705, 0.6986], ["O", 0.4423, 0.4595, 0.856], ["O", 0.0555, 0.5424, 0.7103], ["O", 0.0388, 0.0009, 0.6201], ["O", 0.4225, 0.5299, 0.6457], ["Al", 0.7453, 0.21, 0.6446], ["O", 0.3447, 0.5779, 0.7021], ["O", 0.0872, 0.0699, 0.7129], ["O", 0.8665, 0.2194, 0.6201], ["Al", 0.8921, 0.5507, 0.878], ["Ge", 0.6438, 0.495, 0.7891], ["O", 0.4751, 0.5209, 0.9619], ["O", 0.9904, 0.5008, 0.6213], ["O", 0.1352, 0.4237, 0.8216], ["Al", 0.4526, 0.0625, 0.8258], ["O", 0.7101, 0.7648, 0.9358], ["Ge", 0.554, 0.9769, 0.6841], ["O", 0.3076, 0.7192, 0.834], ["Al", 0.398, 0.3394, 0.8289], ["Al", 0.792, 0.7705, 0.648], ["O", 0.837, 0.0693, 0.7143], ["Ge", 0.5165, 0.862, 0.849], ["Ge", 0.9416, 0.3661, 0.7004], ["O", 0.8752, 0.8924, 0.6739], ["O", 0.2977, 0.3561, 0.7422], ["Ge", 0.9482, 0.0497, 0.6915], ["O", 0.1538, 0.7785, 0.9613], ["O", 0.6272, 0.2451, 0.6256], ["O", 0.0725, 0.3251, 0.7065], ["O", 0.1621, 0.3391, 0.9644], ["O", 0.6587, 0.4797, 0.9222], ["O", 0.2021, 0.2096, 0.8284], ["O", 0.1767, 0.2096, 0.914], ["Ge", 0.0163, 0.3328, 0.945], ["O", 0.5578, 0.0283, 0.9631], ["O", 0.8661, 0.693, 0.8742], ["Ge", 0.3511, 0.5351, 0.7368], ["O", 0.1431, 0.2995, 0.6208], ["O", 0.6575, 0.9236, 0.8271], ["O", 0.1579, 0.4879, 0.658], ["O", 0.9085, 0.9689, 0.8975], ["O", 0.0336, 0.1689, 0.6628], ["O", 0.3102, 0.6398, 0.9621], ["Ge", 0.1585, 0.0274, 0.8377], ["Ge", 0.5505, 0.4797, 0.6493], ["O", 0.1559, 0.7873, 0.6243], ["O", 0.1574, 0.4741, 0.9258], ["Ge", 0.784, 0.3427, 0.7555], ["O", 0.5995, 0.4764, 0.6138], ["O", 0.6562, 0.1744, 0.8204], ["O", 0.303, 0.017, 0.9268], ["O", 0.6901, 0.9271, 0.7699], ["O", 0.4457, 0.6946, 0.7939], ["O", 0.002, 0.8299, 0.9185], ["O", 0.334, 0.2067, 0.6185], ["O", 0.0031, 0.4887, 0.9621], ["O", 0.3424, 0.1334, 0.7195], ["O", 0.5575, 0.9644, 0.7195], ["O", 0.2504, 0.0797, 0.6603], ["Al", 0.2999, 0.0246, 0.6911], ["O", 0.8495, 0.2099, 0.9636], ["Ge", 0.153, 0.1488, 0.6393], ["O", 0.2346, 0.842, 0.6828], ["Ge", 0.3408, 0.773, 0.7971], ["Ge", 0.1042, 0.6184, 0.7544], ["O", 0.4315, 0.5412, 0.9133], ["O", 0.6672, 0.4035, 0.7607], ["Al", 0.4859, 0.7087, 0.6423], ["O", 0.3587, 0.7168, 0.6207], ["O", 0.0948, 0.7527, 0.7342], ["O", 0.0115, 0.5494, 0.8553]]}, "definitions": "The barrier for holes is the channel's valence edge less the insulator's, and that for electrons is the insulator's conduction edge less the channel's. By our own rule, the glass's valence edge passes over one filled level for every 20 anions, which in oxides usually puts it 0.2 to 0.7 eV under the highest, and with nitrogen can put it further. Its conduction edge passes over up to as many empty levels that are spread over fewer than ten atoms.", "run_times": ["r²SCAN and HSE06 on the channel's crystal (4 atoms): 11 s on 16 vCPUs (Intel Xeon).", "melt, quench and vibrations of the glass with PET-MAD, 6 runs (112 atoms): 2,410 to 2,509 s each on 4 vCPUs (AMD EPYC).", "r²SCAN relaxation of the glass in the DFT code, 6 runs (112 atoms): 117 to 485 s each on 16 vCPUs (AMD EPYC, Intel Xeon).", "levels of the glass in the DFT code, once with HSE06 and twice with dielectric-dependent PBE0, 6 runs (112 atoms): 287 to 1,444 s each on 16 vCPUs (AMD EPYC, Intel Xeon).", "melt and quench of the insulator on the channel with PET-MAD, 10 runs (303 atoms): 729 to 2,668 s each on 16 vCPUs (AMD EPYC, Intel Xeon).", "r²SCAN relaxation of the stack in the DFT code, 10 runs (393 atoms): 358 to 1,176 s each on 16 vCPUs (AMD EPYC, Intel Xeon)."]}